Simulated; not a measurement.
{"formula": "Tl2CaPaTe4", "space_group": "P2/m", "property": "relaxed structure and formation energy", "method": {"name": "r²SCAN+rVV10", "program": "dft", "known_error": "On compounds of Pa to Cm in our tests, with or without rVV10, it missed over 50 measured formation enthalpies by 0.07 to 0.08 eV per atom and 147 volumes by 2.2% on average. Its competing phases and elements may have used any of our builds. Put on one zero, their energies agreed within 0.13 meV per atom in nine of ten, but about one magnetic run in fifty ended in another state."}, "notes": ["A learned potential took the relaxation's first steps, and DFT finished it. No distortion of lower symmetry was looked for, except any that an order of spins or orbitals brings, so the crystal may be unstable against one.", "The values with spin–orbit coupling rest on a further run, with no atom moved and the spins started along c. All the others leave it out. With Pa to Cm we haven't tested the coupling's effect on the formation energy against measurement, and it can differ much between functionals and between programs.", "The hull is built from a list of measured and predicted phases of these elements, in the same method. Most of those were relaxed by a learned potential and then loosely by DFT, which in a few left the potential's cell as it was.", "In our tests the cohesive energies of Th to Cm missed by up to 1 eV per atom.", "Without spin–orbit coupling, which lowers free atoms of Tl, Pb, Bi and Po, the cohesive energy is too high.", "A label such as Tl1 counts that element's sites, in the structure's order.", "The formation energy is relative to hcp Tl, fcc Ca, tetragonal Pa and trigonal Te.", "Our list of phases has no other structure of this formula, so none was compared.", "Few compounds of Pa have been made, so a missing competing phase is likelier than usual.", "A partly filled 5f shell has several states in r²SCAN, and a calculation can end in one that is up to 0.1 eV per atom above the lowest, with another gap and another ranking of the magnetic orders.", "The moments on protactinium are the spins alone, without the orbital moment, which opposes the spin and is usually as large or larger. The real moments on protactinium, and their order, may be quite different, or they may vanish.", "Protactinium has no stable isotope, so this crystal is radioactive.", "Its gap is called direct or indirect in the zone of the magnetic cell, which is twice as large as the crystal's primitive cell and folds its bands.", "With spin–orbit coupling a gap in r²SCAN+rVV10 is usually too narrow, so it needn't be nearer the real one than the gap without.", "r²SCAN+rVV10 can choose the wrong magnetic order, or give one to a crystal that really has none."], "caution": "Some of these results are doubtful; see the notes after them.", "structure": {"cell": {"a": 7.757, "b": 4.463, "c": 8.484, "beta": 107.36}, "sites": [["Tl", "1a", 0, 0, 0], ["Tl", "1e", 0.5, 0.5, 0], ["Ca", "1f", 0, 0.5, 0.5], ["Pa", "1g", 0.5, 0, 0.5], ["Te", "2m", 0.25, 0, 0.7176], ["Te", "2n", 0.2665, 0.5, 0.2803]], "relaxed_in": "r²SCAN+rVV10", "before_relaxation": {"source": "a calculated one from the Alexandria database", "space_group": "P2/m", "cell": {"a": 7.815, "b": 4.508, "c": 8.586, "beta": 107.45}, "sites": [["Tl", "1a", 0, 0, 0], ["Tl", "1e", 0.5, 0.5, 0], ["Ca", "1f", 0, 0.5, 0.5], ["Pa", "1g", 0.5, 0, 0.5], ["Te", "2m", 0.2509, 0, 0.7152], ["Te", "2n", 0.2712, 0.5, 0.2843]]}}, "values": {"formation_energy_eV_per_atom": -1.01, "energy_above_hull_meV_per_atom": 22, "cohesive_energy_eV_per_atom": 3.98, "band_gap_eV": 0.14, "gap_is_direct": false, "least_direct_gap_eV": 0.33, "density_g_per_cm3": 7.05, "volume_Å3_per_atom": 35.05, "magnetic_order": "antiferromagnetic", "kind_of_order_is_decided_in_this_method": false, "net_moment_μB_per_formula_unit": 0.0, "formation_energy_with_spin_orbit_eV_per_atom": -0.975, "band_gap_with_spin_orbit_eV": 0.0, "dimensions_of_bonding": 3, "is_polar": false, "nearest_neighbours_Å": {"Pa–Te": 3.05, "Ca–Te": 3.16, "Tl–Te": 3.39}, "neighbours": {"Tl1": "6 Te (4 at 3.46 and 2 at 3.50 Å) [TlTe₆ octahedron, angles 80 to 100°]", "Tl2": "6 Te (2 at 3.39 and 4 at 3.42 Å) [TlTe₆ octahedron, angles 80 to 100°]", "Ca": "6 Te (4 at 3.16 and 2 at 3.17 Å) [CaTe₆ octahedron]", "Pa": "6 Te (2 at 3.05 and 4 at 3.12 Å) [PaTe₆ octahedron]", "Te1": "1 Pa at 3.05 Å, 2 Ca at 3.16 Å and 3 Tl (2 at 3.42 and 1 at 3.50 Å)", "Te2": "2 Pa at 3.12 Å, 1 Ca at 3.17 Å and 3 Tl (1 at 3.39 and 2 at 3.46 Å)"}, "lowest_mixture_of_other_formulas": [{"formula": "Tl2PaTe3", "space_group": "C2/m", "share_of_atoms": 0.75, "formation_energy_eV_per_atom": -0.734, "structure_is_from": "Alexandria"}, {"formula": "CaTe", "space_group": "Fm-3m", "share_of_atoms": 0.25, "formation_energy_eV_per_atom": -1.927, "structure_is_from": "the Materials Project"}], "energy_above_that_mixture_meV_per_atom": 22}, "notes_on_the_results": {"notes": ["Through its 6 Te, Tl1 shares edges with 6 Tl, 4 Ca and 2 Pa, and corners with 6 Pa. Through its 6 Te, Tl2 shares edges with 6 Tl, 2 Ca and 4 Pa, and corners with 6 Ca. Through its 6 Te, Ca shares edges with 6 Tl, 2 Ca and 4 Pa, and corners with 6 Tl. Through its 6 Te, Pa shares edges with 6 Tl, 4 Ca and 2 Pa, and corners with 6 Tl.", "The magnetic order is undecided, since the lowest states are too close to rank with confidence.", "With spin–orbit coupling it has no gap, as the valence and conduction bands overlap by at least 0.07 eV.", "In r²SCAN+rVV10, a gap as narrow as this crystal's is often half the real one, or less."]}, "run_times": {"relaxation_and_ground_state": ["The learned potential PET-MAD, first guess at the structure, which DFT may not use (8 atoms): 12 s on 4 vCPUs (AMD EPYC).", "r²SCAN+rVV10 single point, 2 runs (8 atoms): 18 s (32 k-points, spin-polarised) and 27 s (168 k-points, light settings) on 4 vCPUs (Intel Xeon).", "r²SCAN+rVV10 single point, 16 runs (spin-polarised, light settings): from 9 s (8 atoms, 168 k-points) to 1.8 min (32 atoms, 48 k-points) on 16 vCPUs, summing to 11 min.", "r²SCAN+rVV10 relaxation, 4 runs (spin-polarised): from 37 s (8 atoms, 336 k-points, 4 steps) to 95 s (16 atoms, 168 k-points, 2 steps) on 16 vCPUs, summing to 4.0 min.", "r²SCAN+rVV10 single point with band energies, 3 runs (16 atoms, spin-polarised): from 27 s (24 k-points, bands at 12 k-points) to 1.9 min (168 k-points, bands at 101 k-points) on 16 vCPUs (Intel Xeon), summing to 3.8 min.", "r²SCAN+rVV10+SOC single point with band energies (16 atoms, 24 k-points, bands at 12 k-points): 88 s on 16 vCPUs (Intel Xeon).", "Together these used 5.4 vCPU-hours."]}}